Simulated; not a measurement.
{"material": "amorphous SiO₂/largely crystalline HfO₂ with an oxide layer of 75% Ga and 25% Sm", "family": "dipole layers between amorphous silica and largely crystalline hafnia", "design": {"dopant": "Ga", "codopant": "Sm", "share": 25}, "added_cations_1e14_per_cm2": {"Ga": 5.44, "Sm": 1.81}, "method": "Learned potentials made this structure. NEP89 quenched the two films, and PET-MAD relaxed them, and then, with every mass set to 25 u, melted the middle of the stack at 5000 K, held it at 3200 K for 4.5 ps, cooled it to 1400 K in 9 ps and then to 100 K, and relaxed it. r²SCAN in our DFT code at 500 eV (PAW, Γ point, dipole correction) then relaxed it for up to 12 steps, towards 0.12 eV/Å. Atoms tagged 0 stayed where the potentials put them, and those tagged 2 moved as one body. The undoped stacks' and crystalline oxides' values were calculated beforehand in our DFT code, with the same PAW files. A threshold shift is the vacuum step of a blank, which is the same stack with a layer of HfO₂, less this stack's. The learned potential is poor for open 4f shells, so it melted Y in place of Sm, and only the DFT relaxation tells the two apart. There Sm is trivalent, with its 4f electrons held in the core, so their levels are left out of the gap.", "check_against_measurements": "This method missed its check: for six elements, differences between mean shifts were 0.32 V off, where 0.25 was allowed and predicting no change gives 0.44. That supports a large change's direction, and not its size. The other quantities are unchecked. No measured shift was compared for Ga. No measured shift was compared for Sm.", "limits": "There is no silicon channel, gate metal or fixed charge, and the layer was put at the interface by hand. The potentials have no explicit long-range electrostatics. PET-MAD's energies favour large dipoles more than r²SCAN's do, so it probably exaggerates differences between layers. The slab's free faces can set its gap. The melt's height is fixed by an assumed volume for each oxide, which the added thickness mostly repeats.", "note": "This is one small glass. Its step scatters from glass to glass by 0.6 to 1.2 V, depending on the layer, so only the mean of many is a prediction. A state's shares are as our DFT code divides it among the atoms, and another division would give other shares.", "caution": "Some of these results are doubtful; see the notes after them.", "zero_of_the_shifts": "The blank only adds HfO₂ to HfO₂, which should shift nothing, yet its vacuum step lies 0.26 ± 0.05 V from that of the stack with no layer, for an unknown cause. So the zero of these shifts is unsure by about that much, and those from the blank were mostly more negative than the measured ones. This layer's mean shift is negative from the blank and positive from the stack with no layer, so the calculation doesn't show which way it moves a threshold.", "threshold_shift_of_all_cells_V": {"mean": -0.118, "standard_error": 0.086, "cells": 127, "mean_from_the_stack_with_no_layer": 0.145}, "r2SCAN": {"vacuum_step_hafnia_less_silica_eV": -1.07, "slab_gap_eV": 4.007, "highest_filled_state_shares": {"Si": 0.01, "O": 0.95, "Hf": 0.01, "Ga": 0.01, "Sm": 0.02}, "lowest_empty_state_shares": {"Si": 0.02, "O": 0.53, "Hf": 0.11, "Ga": 0.32, "Sm": 0.01}, "threshold_shift_V": -0.458, "largest_force_left_eV_per_angstrom": 0.038, "dopants": {"Ga": {"effective_coordination_number": 3.87, "oxygen_bond_angstrom": 1.856, "share_of_its_oxygens_on_Si": 0.42, "share_of_its_oxygens_on_Hf": 0.42}, "Sm": {"effective_coordination_number": 6.23, "oxygen_bond_angstrom": 2.341, "share_of_its_oxygens_on_Si": 0.33, "share_of_its_oxygens_on_Hf": 0.42}}, "Si_O_Si_bridges": 44, "oxygens_on_one_Si": 9, "O_O_bonds": 0}, "structure_from_the_learned_potentials": {"cell_angstrom": [10.5, 10.5, 29.0], "elements": "Si O O O O O O O O O Si O Si O O Si Si Si O O O O Si O O O O O Si O O Si O O O Si Si O O O O O O O O Si O Si O O Si Si Si O Si Si Si Si O O Si O O Si O O O Si O O Si O O O Hf Hf Hf O O Hf Hf O O O O Hf O O O Hf O O Hf O O O Hf O O Hf Hf Hf O Hf O O O O Hf O Hf O O O Hf Hf O O O O Hf O Hf O Hf O O O O Hf O O O O O O O Hf O O O O Hf Hf O O Ga Ga Ga Ga O O Sm O Ga O O O Ga O O O Sm O", "tags": "10111111100010110000100100100100111111000100100010111111100011001100011121121111111122221112121212122121122122222111212221212212122211211121122211111111111111111111", "positions_angstrom": [[5.913, 4.572, 12.199], [1.604, 3.578, 8.9], [9.128, 1.446, 10.048], [3.048, 3.199, 11.213], [5.275, 5.026, 13.587], [8.04, 9.654, 10.078], [6.917, 0.253, 12.288], [5.272, 5.024, 10.826], [5.543, 9.196, 10.791], [5.848, 6.997, 9.263], [1.526, 3.075, 7.367], [8.261, 9.441, 5.636], [0.044, 1.486, 10.844], [1.726, 1.472, 7.302], [9.511, 6.218, 12.647], [0.999, 9.434, 12.385], [8.939, 3.014, 6.282], [4.393, 4.19, 7.309], [9.164, 0.213, 7.759], [5.529, 4.785, 6.251], [4.462, 1.102, 10.652], [5.599, 0.946, 6.464], [9.341, 0.075, 6.141], [4.08, 10.272, 15.318], [7.541, 5.536, 7.82], [2.897, 3.779, 6.703], [3.938, 1.606, 13.276], [0.413, 10.182, 5.879], [8.28, 0.438, 9.079], [1.521, 7.666, 12.407], [4.138, 5.215, 8.542], [7.196, 8.347, 6.268], [0.384, 3.043, 11.121], [7.536, 8.037, 12.103], [2.415, 9.994, 13.089], [3.136, 0.458, 14.168], [1.53, 9.844, 9.691], [5.696, 2.938, 12.088], [1.435, 9.415, 8.119], [3.192, 10.084, 6.231], [8.231, 4.339, 5.579], [0.268, 0.666, 12.245], [5.116, 2.912, 8.005], [6.744, 0.899, 8.794], [8.343, 6.632, 10.073], [7.1, 5.345, 6.261], [7.702, 2.66, 7.306], [7.386, 6.855, 8.764], [0.545, 9.168, 10.778], [7.171, 6.848, 5.58], [1.674, 3.794, 10.493], [4.64, 6.075, 9.811], [4.227, 2.209, 11.771], [7.431, 5.188, 12.139], [4.437, 10.098, 10.068], [8.196, 6.606, 11.696], [7.048, 9.461, 11.368], [1.708, 10.411, 6.863], [7.702, 8.119, 7.798], [9.097, 1.572, 5.49], [1.69, 4.856, 14.222], [2.594, 5.445, 12.986], [4.488, 10.1, 8.46], [6.295, 1.896, 7.603], [1.206, 0.93, 9.833], [2.969, 9.498, 10.329], [5.653, 8.899, 6.286], [4.717, 10.113, 6.851], [10.487, 3.394, 6.793], [1.443, 5.378, 10.748], [2.278, 6.405, 11.707], [3.519, 6.834, 10.715], [4.626, 5.911, 23.51], [9.81, 3.839, 18.789], [1.799, 4.138, 19.3], [6.065, 9.414, 21.983], [4.843, 3.955, 15.197], [1.432, 3.443, 17.424], [1.188, 5.972, 19.884], [6.946, 0.746, 19.159], [2.635, 7.326, 19.216], [2.014, 1.322, 15.016], [6.139, 2.513, 19.872], [6.073, 5.516, 19.502], [2.184, 5.913, 23.458], [0.814, 2.413, 21.978], [9.877, 9.413, 23.509], [4.95, 0.664, 21.692], [1.524, 7.7, 17.668], [5.003, 9.718, 17.041], [6.716, 0.248, 17.189], [10.199, 7.663, 21.695], [5.84, 6.694, 17.773], [4.951, 7.662, 21.696], [10.238, 0.088, 16.626], [10.2, 4.164, 21.694], [0.617, 9.394, 18.037], [2.184, 2.413, 23.451], [6.427, 2.666, 14.878], [8.731, 4.161, 23.086], [6.068, 2.413, 21.988], [5.004, 3.764, 18.571], [9.877, 5.912, 23.509], [8.771, 8.176, 19.811], [4.375, 8.011, 18.197], [4.95, 4.162, 21.695], [2.226, 0.66, 21.496], [8.34, 4.775, 15.086], [0.816, 5.914, 21.983], [2.184, 9.416, 23.456], [3.478, 4.16, 23.084], [7.435, 2.415, 23.465], [7.478, 4.158, 21.502], [9.086, 7.614, 15.169], [10.326, 2.035, 17.966], [8.103, 4.606, 19.336], [7.478, 0.668, 21.502], [1.049, 2.245, 19.874], [7.477, 7.662, 21.502], [4.625, 9.412, 23.507], [3.478, 0.661, 23.081], [3.488, 2.814, 19.441], [6.065, 5.911, 21.985], [8.81, 1.167, 18.891], [3.479, 7.661, 23.085], [7.435, 9.416, 23.456], [6.963, 9.303, 19.76], [2.228, 4.164, 21.497], [2.355, 9.374, 19.439], [8.73, 7.662, 23.085], [9.879, 2.411, 23.506], [10.199, 0.662, 21.691], [8.916, 6.221, 19.962], [2.814, 4.015, 15.083], [4.626, 2.41, 23.51], [6.351, 8.231, 16.56], [4.667, 0.318, 18.72], [2.876, 0.843, 19.513], [7.435, 5.914, 23.458], [9.465, 2.562, 16.214], [7.014, 3.475, 17.731], [2.228, 7.662, 21.501], [0.815, 9.413, 21.982], [8.731, 0.662, 23.086], [0.916, 6.113, 14.904], [7.82, 6.035, 17.652], [7.783, 3.203, 16.083], [8.712, 6.208, 16.13], [7.275, 1.566, 13.49], [9.252, 4.399, 13.446], [0.498, 3.803, 13.834], [8.261, 0.507, 14.62], [10.233, 1.37, 14.412], [10.407, 9.345, 19.945], [2.524, 2.353, 16.482], [10.473, 9.158, 13.619], [3.495, 5.332, 18.801], [8.708, 2.688, 13.13], [0.0, 7.361, 13.926], [9.236, 8.453, 17.902], [5.211, 5.225, 16.655], [1.807, 0.86, 17.796], [8.314, 9.514, 16.118], [4.303, 2.722, 16.848]]}, "structure_after_r2SCAN": {"cell_angstrom": [10.5, 10.5, 29.0], "elements": "Si O O O O O O O O O Si O Si O O Si Si Si O O O O Si O O O O O Si O O Si O O O Si Si O O O O O O O O Si O Si O O Si Si Si O Si Si Si Si O O Si O O Si O O O Si O O Si O O O Hf Hf Hf O O Hf Hf O O O O Hf O O O Hf O O Hf O O O Hf O O Hf Hf Hf O Hf O O O O Hf O Hf O O O Hf Hf O O O O Hf O Hf O Hf O O O O Hf O O O O O O O Hf O O O O Hf Hf O O Ga Ga Ga Ga O O Sm O Ga O O O Ga O O O Sm O", "tags": "10111111100010110000100100100100111111000100100010111111100011001100011121121111111122221112121212122121122122222111212221212212122211211121122211111111111111111111", "positions_angstrom": [[5.875, 4.559, 12.179], [1.604, 3.578, 8.9], [9.117, 1.479, 10.007], [3.051, 3.216, 11.196], [5.166, 5.008, 13.53], [8.051, 9.64, 10.055], [6.845, 0.291, 12.16], [5.295, 4.972, 10.77], [5.522, 9.158, 10.754], [5.848, 6.997, 9.263], [1.526, 3.075, 7.367], [8.261, 9.441, 5.636], [0.03, 1.474, 10.8], [1.726, 1.472, 7.302], [9.485, 6.213, 12.6], [0.934, 9.385, 12.332], [8.939, 3.014, 6.282], [4.393, 4.19, 7.309], [9.164, 0.213, 7.759], [5.529, 4.785, 6.251], [4.42, 1.08, 10.631], [5.599, 0.946, 6.464], [9.341, 0.075, 6.141], [3.952, 10.194, 15.216], [7.541, 5.536, 7.82], [2.897, 3.779, 6.703], [3.887, 1.591, 13.238], [0.413, 10.182, 5.879], [8.28, 0.438, 9.079], [1.486, 7.654, 12.374], [4.138, 5.215, 8.542], [7.196, 8.347, 6.268], [0.403, 3.011, 11.12], [7.504, 8.049, 12.078], [2.341, 9.995, 12.996], [3.049, 0.44, 14.091], [1.517, 9.813, 9.684], [5.68, 2.911, 12.067], [1.435, 9.415, 8.119], [3.192, 10.084, 6.231], [8.231, 4.339, 5.579], [0.178, 0.593, 12.157], [5.116, 2.912, 8.005], [6.744, 0.899, 8.794], [8.334, 6.623, 10.069], [7.1, 5.345, 6.261], [7.702, 2.66, 7.306], [7.386, 6.855, 8.764], [0.511, 9.108, 10.722], [7.171, 6.848, 5.58], [1.667, 3.793, 10.488], [4.647, 6.062, 9.809], [4.198, 2.193, 11.742], [7.377, 5.217, 12.159], [4.411, 10.072, 10.06], [8.164, 6.614, 11.688], [7.023, 9.461, 11.32], [1.708, 10.411, 6.863], [7.702, 8.119, 7.798], [9.097, 1.572, 5.49], [1.584, 4.848, 14.184], [2.518, 5.424, 12.967], [4.488, 10.1, 8.46], [6.295, 1.896, 7.603], [1.204, 0.901, 9.82], [2.953, 9.451, 10.314], [5.653, 8.899, 6.286], [4.717, 10.113, 6.851], [10.487, 3.394, 6.793], [1.422, 5.377, 10.715], [2.249, 6.393, 11.691], [3.531, 6.793, 10.739], [4.373, 5.868, 23.378], [9.599, 3.794, 18.67], [1.575, 4.103, 19.178], [5.812, 9.371, 21.852], [4.702, 3.921, 15.13], [1.232, 3.401, 17.302], [0.953, 5.933, 19.753], [6.709, 0.702, 19.034], [2.415, 7.273, 19.096], [1.934, 1.295, 14.932], [5.913, 2.47, 19.754], [5.853, 5.472, 19.425], [1.931, 5.87, 23.327], [0.561, 2.37, 21.846], [9.624, 9.37, 23.378], [4.697, 0.621, 21.56], [1.344, 7.648, 17.521], [4.784, 9.645, 16.968], [6.456, 0.215, 17.076], [9.946, 7.62, 21.564], [5.646, 6.655, 17.694], [4.698, 7.619, 21.565], [10.076, 0.037, 16.501], [9.947, 4.121, 21.562], [0.431, 9.331, 17.914], [1.931, 2.37, 23.32], [6.294, 2.669, 14.792], [8.477, 4.118, 22.955], [5.814, 2.37, 21.857], [4.782, 3.736, 18.491], [9.624, 5.869, 23.378], [8.566, 8.106, 19.678], [4.171, 7.948, 18.13], [4.697, 4.118, 21.564], [1.973, 0.617, 21.365], [8.233, 4.75, 15.04], [0.562, 5.87, 21.852], [1.931, 9.373, 23.325], [3.225, 4.117, 22.953], [7.182, 2.372, 23.334], [7.225, 4.115, 21.371], [8.955, 7.532, 15.068], [10.12, 1.977, 17.877], [7.894, 4.544, 19.252], [7.225, 0.625, 21.371], [0.814, 2.201, 19.748], [7.224, 7.619, 21.37], [4.372, 9.369, 23.376], [3.225, 0.618, 22.95], [3.264, 2.765, 19.331], [5.811, 5.868, 21.854], [8.579, 1.094, 18.74], [3.226, 7.618, 22.954], [7.182, 9.373, 23.325], [6.772, 9.242, 19.585], [1.975, 4.121, 21.366], [2.141, 9.321, 19.31], [8.476, 7.619, 22.954], [9.625, 2.368, 23.375], [9.946, 0.619, 21.56], [8.698, 6.156, 19.887], [2.683, 3.975, 15.026], [4.372, 2.367, 23.379], [6.111, 8.169, 16.453], [4.453, 0.254, 18.642], [2.661, 0.797, 19.401], [7.182, 5.871, 23.327], [9.276, 2.524, 16.141], [6.819, 3.451, 17.647], [1.974, 7.619, 21.37], [0.562, 9.37, 21.85], [8.478, 0.619, 22.955], [0.862, 6.115, 14.888], [7.622, 6.009, 17.579], [7.617, 3.188, 16.017], [8.574, 6.177, 16.1], [7.139, 1.628, 13.356], [9.143, 4.393, 13.408], [0.384, 3.82, 13.787], [8.062, 0.516, 14.483], [10.12, 1.31, 14.328], [10.193, 9.3, 19.818], [2.37, 2.341, 16.395], [10.404, 9.126, 13.571], [3.265, 5.284, 18.682], [8.594, 2.713, 13.001], [-0.078, 7.332, 13.91], [9.081, 8.349, 17.781], [5.024, 5.19, 16.578], [1.618, 0.825, 17.685], [8.081, 9.47, 15.977], [4.15, 2.675, 16.765]]}, "notes_on_the_results": {"known_limit": "Where our DFT code holds a lanthanide's 4f shell in the core, it uses pslibrary's PAW files with an added f projector. That projector was set by agreement with VASP, so a repeat in VASP isn't wholly independent. "}, "run_times": ["melt and quench of 2 cells with the learned potential PET-MAD, 64 runs (164 atoms): 2,119 to 5,181 s each on 4 vCPUs (AMD EPYC, Intel Xeon).", "r²SCAN relaxation in our DFT code, 128 runs (164 atoms): 123 to 855 s each on 16 vCPUs (AMD EPYC, Intel Xeon).", "HSE06 single point in our DFT code, 4 runs (164 atoms): 440 to 937 s each on 16 vCPUs (AMD EPYC, Intel Xeon)."]}